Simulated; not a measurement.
{"formula": "Ca2Au6Ga", "space_group": "P-3m1", "property": "plasma frequency and Fermi velocity", "method": {"name": "r²SCAN", "program": "The DFT code and BoltzTraP2 26.3.1", "known_error": "In our tests on 28 metals, its plasma frequencies missed the measured ones by 13% in the median and were mostly too high, most of all in the magnets Fe and FeSn, at 1.7 and 2.6 times the measured."}, "notes": ["BoltzTraP2 interpolated the bands from 1024 irreducible k-points. The sums over the Fermi surface are at 300 K, without spin–orbit coupling. The plasma frequency is Drude's, unscreened. All electrons are taken to have one mean free path λ, which isn't calculated. Correlations that make electrons heavier are left out."], "structure": {"cell": {"a": 6.011, "c": 5.843}, "sites": [["Ca", "2d", "1/3", "2/3", 0.1599], ["Au", "6i", 0.1773, 0.8227, 0.6888], ["Ga", "1a", 0, 0, 0]], "relaxed_in": "r²SCAN", "starting_structure": "a calculated one from the Alexandria database"}, "values": {"plasma_frequency_eV": 5.44, "rms_fermi_velocity_1e5_m_per_s": 7.85, "resistivity_times_mean_free_path_1e-16_ohm_m2": 14.3, "lowest_plasma_frequency_eV": 4.53, "highest_plasma_frequency_eV": 5.84, "resistivity_times_mean_free_path_along_best_axis_1e-16_ohm_m2": 12.7, "resistivity_times_mean_free_path_along_worst_axis_1e-16_ohm_m2": 19.2}, "ground_state": {"method": "r²SCAN", "program": "dft", "energy_above_hull_meV_per_atom": 23, "magnetic_order": "none"}, "notes_on_the_results": {"notes": ["The plasma frequency is 5.84 eV in the ab plane and 4.53 along c, with a root mean square of 5.44. On their own k-mesh, these sums have 0.37 states per eV and atom at the Fermi level.", "The resistivity times λ is 12.7 × 10⁻¹⁶ Ω m² in the ab plane and 19.2 along c, with a harmonic mean of 14.3."]}, "run_times": {"this_property": ["r²SCAN single point with band energies (9 atoms, 336 k-points, bands at 62 k-points): 22 s on 4 vCPUs (AMD EPYC).", "r²SCAN single point with band energies, 6 runs (9 atoms, 336 k-points): from 10 s (bands at 146 k-points) to 29 s (bands at 1,024 k-points) on 16 vCPUs (AMD EPYC), summing to 1.8 min.", "BoltzTraP2, band interpolation and Boltzmann transport, 4 runs (9 atoms, 5 bands): from 9 s (62 irreducible k-points) to 15 s (1,024 irreducible k-points) on 4 vCPUs (Intel Xeon), summing to 46 s.", "Together these used 33 vCPU-minutes."]}}